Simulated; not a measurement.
{"formula": "Ba2YCu3O7", "space_group": "Pmmm", "property": "orbital make-up of the electronic states", "method": {"name": "r²SCAN, with Löwdin's projections of the states", "program": "our DFT code", "known_error": "In our tests on 61 crystals, our DFT code and VASP agreed within 0.05 eV on a centre and 1 point on a share nine times in ten, but another choice of orbitals often changes a share by 10 to 60% of itself, and typically moves a centre by 0.1 eV, or by 0.3 for an early metal's d and 0.7 for a metal's p."}, "notes": ["Our DFT code projects the states on free atoms' orbitals, made orthogonal by Löwdin's method, and our own script averages over energy, so counts and shares are approximate.", "A shell's centre is the mean energy of the middle 80% of its filled states, over all its element's atoms, and its marks are the means around their 10% and 90% points. Its count includes its share of the bonds, so a formally empty shell has one too.", "What a shell has below the lowest energy that is counted, as in the 2s bands of N, O and F, is left out, so its count can be short.", "Energies are from the Fermi level, and states are counted down to −12 eV, or −17 for Ba 5p. A shell may have gaps between its marks, so its centre is a mean and needn't be a level. Weight in a distant band can pull a mark far out, and the centre too.", "Densities of states are of both spins, and are converged to about 5%, except beside narrow peaks and in dips. Those at the Fermi level are averaged over about 0.1 eV, so beside a steep edge they take in its tail.", "The rest of the states lies in shells that aren't named, such as most elements' outer s, or in no orbital, as between the atoms. Most metals' empty p shells aren't projected on, so their neighbours' counts and shares take in part of that weight.", "The empty d shell of Ba is projected on for the shares, and not for the counts.", "The d shells of Ba and Y are wide enough to take in part of the neighbours' states, so their weight in the filled states and at the Fermi level can be too high.", "These states are calculated without spin–orbit coupling, which would split Ba 5p.", "The remaining notes are on the crystal's structure and ground state.", "Without a U, r²SCAN can turn an insulating oxide or halide with moments into a metal.", "r²SCAN can give a metal moments that are too large, or that the real one lacks, and can choose the wrong order."], "values": {"filled_shells": {"Ba 5p": {"electrons_per_atom": 5.9, "centre_eV": -10.9, "lower_mark_eV": -11.3, "upper_mark_eV": -9.5}, "Y 4d": {"electrons_per_atom": 1.2, "centre_eV": -3.63, "lower_mark_eV": -5.9, "upper_mark_eV": -1.5}, "Cu 3d": {"electrons_per_atom": 9.2, "centre_eV": -2.78, "lower_mark_eV": -4.9, "upper_mark_eV": -0.9}, "O 2p": {"electrons_per_atom": 5.1, "centre_eV": -2.71, "lower_mark_eV": -5.3, "upper_mark_eV": -0.7}}, "states_at_the_fermi_level_per_eV_per_atom": 0.19, "mean_states_per_eV_per_atom_in_ranges_from_the_fermi_level": {"−1.5 to 0 eV": 0.95, "−0.3 to 0 eV": 0.39, "0 to 0.3 eV": 0.12, "0 to 1.5 eV": 0.13}, "shares_at_the_fermi_level_percent": {"O 2p": 53, "Cu 3d": 38, "Ba 5d": 1, "the rest": 8}, "states_at_the_fermi_level_per_eV_per_atom_of_its_element": {"Ba 5d": 0.014, "Y 4d": 0.009, "Cu 3d": 0.32, "O 2p": 0.19}}, "structure": {"cell": {"a": 3.819, "b": 3.868, "c": 11.639}, "sites": [["Ba", "2q", 0, 0, 0.318], ["Y", "1a", 0, 0, 0], ["Cu", "1h", 0.5, 0.5, 0.5], ["Cu", "2t", 0.5, 0.5, 0.1455], ["O", "1d", 0.5, 0, 0.5], ["O", "2r", 0, 0.5, 0.1221], ["O", "2s", 0.5, 0, 0.1224], ["O", "2t", 0.5, 0.5, 0.3411]], "relaxed_in": "r²SCAN", "starting_structure": "a measured one from the Crystallography Open Database"}, "ground_state": {"method": "r²SCAN", "program": "our DFT code", "energy_above_hull_meV_per_atom": 9, "magnetic_order": "antiferromagnetic"}, "notes_on_the_results": {"notes": ["Within 1.5 eV of the Fermi level the density of states, per eV and atom and averaged over about 0.1 eV, is highest (1.36) at −0.95 eV. It stays above half of that from −2.73 to −0.33 eV. Within 1.5 eV of the Fermi level it is lowest (0.074) at +0.30 eV."]}, "run_times": {"this_property": ["Our DFT code, r²SCAN single point with density of states, 2 runs (26 atoms, 7×7×7 k-mesh, 13×13×13 k-mesh for the density of states, spin-polarised): 2.8 to 6.2 min each on 16 vCPUs (AMD EPYC).", "Of these, the runs added for the analysis of the shells used 45 vCPU-minutes.", "Of these, the runs added for the analysis of the Fermi level used 99 vCPU-minutes."]}}